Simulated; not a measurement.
{"formula": "Tl3USb3S8", "space_group": "R-3m", "property": "vacancy", "of": {"defect": "Tl vacancy", "charge": 0}, "method": {"name": "r²SCAN+rVV10 supercell, relaxed in a fixed cell", "program": "dft", "known_error": "In 25 pure metals the vacancy's energy was 0.3 eV from the measured one on average and up to 1.1 eV off, and five vacancies other than O's in compounds with a gap were 0.2 to 1.1 eV too low; no alloy or metallic compound was checked, and of magnetic compounds only two oxides, whose O vacancies were 0.3 and 0.9 eV too high."}, "notes": ["It is in an antiferromagnetic supercell of 90 atoms that repeats every 13.9 Å.", "In the compound the chemical potential of Tl is at most its element's, and wherever it is lower, the vacancy costs less by as much.", "Only the neutral defect was calculated, though in a crystal with a gap a charged one may cost less.", "The values leave out spin–orbit coupling.", "The remaining notes are on the crystal's structure and ground state.", "A partly filled 5f shell has several states in r²SCAN, and a calculation can end in one that is up to 0.1 eV per atom above the lowest, with another gap and another ranking of the magnetic orders.", "The ground state's moments on uranium are the spins alone, without the orbital moments that spin–orbit coupling brings. The real moments on uranium, and their order, may be quite different, or they may vanish.", "r²SCAN puts the filled 5f levels of uranium too high and the empty ones too low, so the real gap may be much wider than r²SCAN's.", "The ground state's band edges weren't searched for again with spin–orbit coupling, so its gap with that may be too wide. The ground state's two gaps alone don't show whether spin–orbit coupling has inverted the bands.", "With spin–orbit coupling a gap in r²SCAN+rVV10 is usually too narrow, unless the bands are inverted, so it needn't be nearer the real one than the gap without.", "r²SCAN+rVV10 can choose the wrong magnetic order, or give one to a crystal that really has none."], "caution": "Some of these results are doubtful; see the notes after them.", "values": {"formation_energy_with_its_atom_put_in_its_element_eV": 0.85, "the_same_with_no_atom_moved_eV": 1.1, "element_as": "hcp Tl (space group P6_3/mmc)", "change_of_net_moment_muB": 1.0}, "structure": {"cell": {"a": 7.999, "c": 22.064}, "sites": [["Tl", "9d", 0.5, 0, 0.5], ["U", "3a", 0, 0, 0], ["Sb", "9e", 0.5, 0, 0], ["S", "6c", 0, 0, 0.2643], ["S", "18h", 0.1647, 0.8353, 0.067]], "relaxed_in": "r²SCAN+rVV10", "starting_structure": "a calculated one from the Alexandria database"}, "ground_state": {"method": "r²SCAN+rVV10", "program": "dft", "energy_above_hull_meV_per_atom": 52, "magnetic_order": "antiferromagnetic"}, "notes_on_the_results": {"notes": ["Those differ slightly, which adds to the error of any difference between the runs, and can by itself fail a check.", "Another defect let the crystal relax to a form that is 4 meV per atom lower, so the crystal is unstable at 0 K.", "A magnetic order or a slight distortion makes its Tl atoms unlike, and this is the cheapest that was calculated.", "Relaxing moves the nearest atoms: 6 S by between 0.10 Å inwards and 0.05 Å outwards.", "The crystal's gap in r²SCAN+rVV10 is 0.40 eV, and the vacancy leaves 1.0 electrons in it, about 0.3 eV above the valence band, and 1.0 empty states in it, about 0.3 eV above the valence band.", "The vacancy is set against the supercell relaxed without it, which lies 0.17 eV under the undistorted crystal. A learned potential (PET-OMat) gave DFT its first guess, and found no other low minimum by pushing the atoms around this vacancy. The calculation didn't finish for another Tl, which might be lower.", "The supercell may have ended in another state of the 5f electrons than the perfect crystal, which would shift this energy.", "The remaining notes are on the crystal's structure and ground state.", "In its magnetic order, a distortion strains the crystal by up to 0.4%, which is averaged out in the structure that is given."]}, "run_times": {"this_property": ["The learned potential PET-OMat, relaxations of a supercell with a vacancy (89 atoms, 2 defect positions): 64 s on 16 vCPUs (Intel Xeon).", "r²SCAN+rVV10 relaxation in a fixed cell, 2 runs (5 k-points, spin-polarised): 5.1 min (90 atoms, 6 steps) and 24 min (89 atoms, 13 steps) on 16 vCPUs (Intel Xeon).", "r²SCAN+rVV10 single point, 4 runs (spin-polarised): from 22 s (30 atoms, 15 k-points) to 11 min (89 atoms, 3×3×3 k-mesh) on 16 vCPUs, summing to 19 min.", "r²SCAN+rVV10 relaxation in a fixed cell, with its SCF unconverged (89 atoms, 5 k-points, spin-polarised, 5 steps): 3.4 h on 16 vCPUs (Intel Xeon).", "r²SCAN+rVV10 relaxation in a fixed cell, unfinished (89 atoms, 5 k-points, spin-polarised): 5.0 h on 32 vCPUs (Intel Xeon).", "r²SCAN+rVV10 single point (30 atoms, 81 k-points, spin-polarised): 18 min on 16 vCPUs (Intel Xeon).", "r²SCAN+rVV10 single point (89 atoms, 5 k-points, spin-polarised): 2.0 h on 32 vCPUs (Intel Xeon).", "r²SCAN+rVV10 single point, with its SCF unconverged (89 atoms, 5 k-points, spin-polarised): 13 min on 16 vCPUs (AMD EPYC).", "Together these used 299 vCPU-hours.", "Its runs, timed or not, include those on the perfect crystal, but not any shared ones behind its element's energy."]}}